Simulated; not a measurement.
{"formula": "InV3O8", "space_group": "P1", "property": "piezoelectric response", "method": {"name": "r²SCAN+U (U = 1 eV on V), from the Berry phases and stresses of strained cells, the Born charges and the vibrations at Γ, at 0 K, with those charges from Berry phases, and with the electronic permittivity in HSE06, in its magnetic order", "program": "dft", "known_error": "In our tests of r²SCAN on three crystals like wurtzite, d₃₃ was 2 to 20% from the measured one, and a soft crystal's coefficients, or those whose electrons' and atoms' parts largely cancel, can be much further off; none of those tests was on a magnet."}, "notes": ["Perturbation theory here doesn't take r²SCAN with spin, so the electronic permittivity, on which k² and g rest in part, is HSE06's. In our tests HSE06's electronic permittivity was 5% below the measured one in MnO, and 7 to 25% below PBEsol+U's in four oxides.", "The coefficients are the independent ones of one domain, in Voigt's notation, with x along a and y in the plane of a and b. e is for a held strain, and d for a free crystal. Both change sign in the inverted crystal.", "The remaining notes are on the crystal's structure and ground state.", "r²SCAN+U can choose the wrong magnetic order, or give one to a crystal that really has none.", "A U can give moments to a compound with one d electron that really has none, as it does the metal SrVO₃, and VO₂, whose ions really pair."], "caution": "The crystal's structure or ground state is in some doubt; see the notes after the results.", "values": {"largest_longitudinal_e_C_per_m2": 1.5, "largest_longitudinal_d_pC_per_N": 13.1, "largest_shear_d_pC_per_N": 19.6, "size_of_hydrostatic_d_pC_per_N": 3.2, "largest_longitudinal_g_mV_m_per_N": 71.4, "largest_thickness_coupling_k2_percent": 6.7, "largest_shear_thickness_coupling_k2_percent": 10.5, "largest_clamped_film_e31f_C_per_m2": 1.15, "largest_harvesting_figure_GPa": 9.4, "e_C_per_m2": {"e11": -1.32, "e12": -0.1, "e13": 0.21, "e14": 0.0, "e15": 0.24, "e16": 0.13, "e21": 0.76, "e22": -0.61, "e23": -0.43, "e24": 0.24, "e25": 0.06, "e26": -0.04, "e31": 0.33, "e32": -0.16, "e33": -0.3, "e34": -0.1, "e35": -0.03, "e36": 0.0}, "d_pC_per_N": {"d11": -10.5, "d12": 2.5, "d13": 4.8, "d14": 1.4, "d15": 6.8, "d16": 3.8, "d21": 8.3, "d22": -4.6, "d23": -3.5, "d24": 4.4, "d25": 2.1, "d26": -1.8, "d31": 3.8, "d32": -1.2, "d33": -2.8, "d34": -3.0, "d35": -0.9, "d36": -0.4}}, "structure": {"cell": {"a": 3.83, "b": 6.372, "c": 6.669, "alpha": 73.95, "beta": 89.73, "gamma": 72.76}, "sites": [["In", "1a", 0, 0, 0], ["V", "1a", 0.6109, 0.7723, 0.4014], ["V", "1a", 0.6499, 0.596, 0.9682], ["V", "1a", 0.9169, 0.167, 0.4214], ["O", "1a", 0.0674, 0.8628, 0.3628], ["O", "1a", 0.1934, 0.6276, 0.997], ["O", "1a", 0.4476, 0.1055, 0.3828], ["O", "1a", 0.565, 0.8722, 0.0656], ["O", "1a", 0.6637, 0.6689, 0.7095], ["O", "1a", 0.7458, 0.5009, 0.3748], ["O", "1a", 0.8506, 0.304, 0.0768], ["O", "1a", 0.9428, 0.1143, 0.6791]], "relaxed_in": "r²SCAN+U (U = 1 eV on V)", "starting_structure": "a calculated one from the Alexandria database"}, "ground_state": {"method": "r²SCAN+U", "program": "dft", "energy_above_hull_meV_per_atom": 88, "magnetic_order": "ferromagnetic", "kind_of_order_is_decided_in_this_method": false}, "notes_on_the_results": {"notes": ["Elastic constants, with the atoms free and no field: C₁₁ = 195, C₁₂ = 118, C₁₃ = 90.8, C₂₂ = 262, C₂₃ = 106, C₃₃ = 192, C₄₄ = 43.9, C₅₅ = 34.1 and C₆₆ = 42.5 GPa, among others.", "The longitudinal e is largest in size along (x, y, z) = (−0.97, 0.21, 0.14), at +1.50 C/m². Of that, −0.06 comes from the electrons with the atoms held, and +1.56 from the atoms' shifts.", "A plate's most nearly longitudinal thickness vibration has a coupling k² of up to 6.7%, with the plate's normal along (x, y, z) = (−0.97, 0.16, 0.16). Along it, the static permittivity with the cell held is 18.0, and the stiffness against stretching is 195 GPa. A shear thickness vibration's k² is up to 10.5%, with the normal along (x, y, z) = (−0.65, 0.76, 0.00). Its motion is along (x, y, z) = (0.81, 0.56, −0.17), with an e of 0.99 C/m² in size and a stiffness at zero field of 52.1 GPa. The static permittivity along that normal is 18.2.", "In a film that its substrate holds in the plane, the transverse coefficient e₃₁,f, which is the charge on its faces for a stretch in the plane, is up to 1.15 C/m² in size, with the film's normal along (x, y, z) = (−0.16, 0.90, 0.40). With that normal, e₃₁,f is +1.15 C/m² for a stretch along (x, y, z) = (0.99, 0.14, 0.08), against −0.51 for one across that. Of the +1.15, +0.10 comes from the electrons with the atoms held, and +1.05 from the atoms' shifts. The harvesting figure e₃₁,f²/ε is up to 9.4 GPa, with the normal along (x, y, z) = (−0.12, 0.94, 0.33), where the film's relative permittivity is 15.9.", "In size, the largest longitudinal d is 13.1 pC/N, along (x, y, z) = (−0.95, 0.24, 0.18). The largest voltage coefficient g of a plate with electrodes on its faces, which is d over the free crystal's permittivity, both along its normal, is 71.4 mV m/N, along (x, y, z) = (−0.97, 0.15, 0.17). The largest shear coefficient of any cut is 19.6 pC/N in size, with the field along (x, y, z) = (−0.65, 0.51, 0.56), and the shear in a plane that contains the field. The hydrostatic coefficient, which is the polarisation that an equal pressure on all sides gives, is 3.2 pC/N in size.", "For comparison, the crystal was relaxed again and calculated wholly in PBEsol, with a U of 2.4 eV on V. Its volume there is 0.5% smaller. Its gap on the k-mesh is then 0.97 eV. That gives a largest longitudinal e of 1.66 C/m² and d of 14.6 pC/N. That relaxation, and any run in PBEsol with phonons or Berry phases, count in this record's times, but not in its values.", "The remaining notes are on the crystal's structure and ground state.", "The crystal's relaxation began in space group Cm with 12 atoms in the primitive cell, and didn't keep that symmetry."]}, "run_times": {"this_property": ["r²SCAN+U finite-difference Γ-point phonons with their ground state (12 atoms, 160 k-points, spin-polarised): 15 min on 16 vCPUs (Intel Xeon 6975P-C).", "r²SCAN+U single point with Berry-phase polarisation, 41 runs (12 atoms, 360 k-points, spin-polarised): 62 s to 4.6 min each on 4 vCPUs, summing to 1.7 h.", "r²SCAN+U single point with Berry-phase polarisation, 42 runs (12 atoms, spin-polarised): from 17 s (270 k-points) to 68 s (360 k-points) on 16 vCPUs, summing to 25 min.", "r²SCAN+U single point with Berry-phase polarisation, 3 runs (12 atoms, 360 k-points, spin-polarised): 5 s each on one H100 GPU, summing to 14 s.", "HSE06 single point (12 atoms, 72 k-points, spin-polarised): 7.2 min on 16 vCPUs (Intel Xeon).", "HSE06 DFPT permittivity and Born charges with their ground state (12 atoms, 72 k-points, further k-points of its own for the field's response, spin-polarised): 4.9 min on 32 vCPUs (AMD EPYC).", "PBEsol+U single point, 5 runs (spin-polarised): from 33 s (24 atoms, 3×3×3 k-mesh, light settings) to 76 s (24 atoms, 36 k-points) on 4 vCPUs, summing to 4.2 min.", "PBEsol+U single point (24 atoms, 150 k-points, spin-polarised): 41 s on 16 vCPUs (AMD EPYC).", "PBEsol+U search for the lowest filling of the orbitals, 2 runs (24 atoms, 8 k-points, spin-polarised, light settings): 19 to 38 s each on 4 vCPUs (Intel Xeon 6975P-C).", "PBEsol+U relaxation (24 atoms, 36 k-points, spin-polarised, 6 steps): 58 s on 4 vCPUs (Intel Xeon 6975P-C).", "PBEsol+U single point with band energies, 3 runs (12 atoms, 288 k-points, spin-polarised): from 1.9 min (bands at 15 k-points) to 1.9 min (bands at 22 k-points) on 4 vCPUs, summing to 5.8 min.", "PBEsol+U DFPT Γ-point phonons, permittivity and Born charges with their ground state (12 atoms, 160 k-points, further k-points of its own for the field's response, spin-polarised): 10 s on one H100 GPU.", "PBEsol+U single point with Berry-phase polarisation, 13 runs (12 atoms, 270 k-points, spin-polarised): 13 to 50 s each on 16 vCPUs, summing to 4.9 min.", "Together these used 24 vCPU-hours and 24 s of an H100."]}}